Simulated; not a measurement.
{"formula": "Cs2PaF7", "space_group": "C2/c", "property": "elastic stiffness", "method": {"name": "r²SCAN, from the stresses under strains of about 1% with the atoms relaxed, at 0 K", "program": "dft", "known_error": "In our tests of r²SCAN on semiconductors and insulators without moments, the bulk modulus was typically 6% from the measured one (167 crystals), and the shear modulus 4%, mostly too high (57), but no tested crystal had Pa."}, "notes": ["The constants are the independent ones, in Voigt's notation, with x along a and y in the plane of a and b.", "The first three moduli are a polycrystal's, as Hill's means of Reuss's and Voigt's bounds, and they give the sound speeds and the Debye temperature. The hydrostatic bulk modulus is a single crystal's, in the limit of zero pressure. The minimum conductivity is Cahill's estimate of what vibrations alone would carry in the same solid fully disordered, at high temperature, and isn't the crystal's.", "An elastically stable crystal can still have unstable vibrations.", "The values leave out spin–orbit coupling.", "The remaining notes are on the crystal's structure and ground state.", "Few compounds of Pa have been made, so a missing competing phase is likelier than usual.", "Where empty 5f levels set the gap, that in r²SCAN can be far narrower than a hybrid functional's, and we haven't tested it against measurement.", "With spin–orbit coupling a gap in r²SCAN is usually too narrow, so it needn't be nearer the real one than the gap without."], "structure": {"cell": {"a": 14.459, "b": 7.305, "c": 8.3, "beta": 122.63}, "sites": [["Cs", "8f", 0.1703, 0.0122, 0.1197], ["Pa", "4e", 0, 0.4693, 0.25], ["F", "4e", 0, 0.1653, 0.25], ["F", "8f", 0.0688, 0.3778, 0.0752], ["F", "8f", 0.1052, 0.3002, 0.7882], ["F", "8f", 0.1626, 0.38, 0.4725]], "relaxed_in": "r²SCAN", "starting_structure": "a measured one from the Crystallography Open Database"}, "values": {"bulk_modulus_GPa": 34.9, "shear_modulus_GPa": 13.6, "young_modulus_GPa": 36.1, "poisson_ratio": 0.33, "elastically_stable": true, "elastic_constants_GPa": {"C11": 54.8, "C12": 25.0, "C13": 26.8, "C22": 59.2, "C23": 20.7, "C33": 55.7, "C44": 10.3, "C55": 19.7, "C66": 9.6, "C15": -4.2, "C25": 4.9, "C35": -3.5, "C46": -1.7}, "density_g_per_cm3": 5.67, "hydrostatic_bulk_modulus_GPa": 34.9, "bulk_modulus_bounds_GPa": [34.9, 34.9], "shear_modulus_bounds_GPa": [12.8, 14.4], "universal_anisotropy_index": 0.64, "bulk_over_shear_modulus": 2.57, "young_moduli_along_x_y_z_GPa": [36.5, 43.5, 40.7], "linear_compressibilities_along_x_y_z_per_TPa": [9.1, 9.37, 10.2], "longitudinal_sound_speed_km_per_s": 3.06, "transverse_sound_speed_km_per_s": 1.55, "mean_sound_speed_km_per_s": 1.74, "debye_temperature_K": 196, "minimum_lattice_thermal_conductivity_W_per_m_K": 0.49}, "ground_state": {"method": "r²SCAN", "program": "dft", "energy_above_hull_meV_per_atom": 0, "magnetic_order": "none"}, "run_times": {"this_property": ["r²SCAN relaxation in a fixed cell for the elastic constants, 9 runs (20 atoms, 48 k-points): from 26 s (3 steps) to 1.8 min (7 steps) on 16 vCPUs (AMD EPYC), summing to 9.7 min."]}}